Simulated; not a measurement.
{"formula": "OsOF5", "space_group": "Pna2_1", "property": "band gap", "method": {"name": "HSE06, without phonons or spin–orbit coupling", "program": "dft", "known_error": "In our one test on a magnet of a 4d or 5d metal HSE06's gap was about 2 eV wider than the measured one, and in 44 magnetic insulators of 3d metals it missed by 0.7 eV on average."}, "notes": ["The least direct gap is taken within one spin.", "Excitations within a partly filled d shell can absorb light far below this gap.", "Spin–orbit coupling, which is left out, may change this gap.", "An atomic sphere holds only a third to three quarters of a 4d or 5d ion's spin.", "The remaining notes are on the crystal's structure and ground state.", "The magnetic orders were compared without spin–orbit coupling, which is strong on Os, and can change which is lowest.", "r²SCAN+rVV10 can choose the wrong magnetic order, or give one to a crystal that really has none."], "caution": "The crystal's structure or ground state is in some doubt; see the notes after the results.", "structure": {"cell": {"a": 9.044, "b": 4.834, "c": 8.332}, "sites": [["Os", "4a", 0.1305, 0.0751, 0], ["O", "4a", 0.2357, 0.9343, 0.1418], ["F", "4a", -0.0001, 0.7818, 0.9858], ["F", "4a", 0.0022, 0.2524, 0.139], ["F", "4a", 0.013, 0.2317, 0.838], ["F", "4a", 0.2377, 0.4009, 0.9847], ["F", "4a", 0.2385, 0.9317, 0.8303]], "relaxed_in": "r²SCAN+rVV10", "starting_structure": "a measured one from the Crystallography Open Database"}, "values": {"band_gap_eV": 2.77, "gap_type": "between opposite spins", "valence_top_at": "Γ", "conduction_bottom_at": "Γ", "least_direct_gap_eV": 2.83, "least_direct_gap_at": "Γ", "band_gap_with_spin_orbit_eV": null, "sizes_of_the_largest_moments_within_atomic_spheres_μB": {"Os": 0.4, "O": 0.12}}, "ground_state": {"method": "r²SCAN+rVV10", "program": "dft", "energy_above_hull_meV_per_atom": 0, "band_gap_eV": 1.28, "band_gap_with_spin_orbit_eV": 1.13, "magnetic_order": "ferromagnetic", "kind_of_order_is_decided_in_this_method": false}, "notes_on_the_results": {"notes": ["The valence top is in the majority spin, and the conduction bottom in the other.", "HSE06 with spin–orbit coupling isn't set up here for magnets. The change that the coupling makes in r²SCAN+rVV10 would leave a gap of 2.62 eV, but what it does to this partly filled shell there needn't hold in HSE06.", "The remaining notes are on the crystal's structure and ground state.", "Its volume ends 6% smaller than in the measured structure from which it began. The calculation leaves out thermal and zero-point expansion.", "The magnetic order is undecided, since the lowest states are too close to rank with confidence.", "The gap depends on the order: in r²SCAN+rVV10 and on the same k-points, another state, with opposed spins and no net moment, has a gap that is 0.06 eV wider."]}, "run_times": {"this_property": ["HSE06 single point with band energies (28 atoms, 45 k-points, bands at 9 k-points, spin-polarised): 85 s on 16 vCPUs (AMD EPYC)."]}}